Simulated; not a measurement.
{"formula": "CaY5", "space_group": "Cm", "property": "altermagnetism and spin splitting", "method": {"name": "r²SCAN", "program": "dft", "known_error": "Its classing of a given order agreed with a second analysis for all 137 antiferromagnets in our tests, so it is as sure as the calculated order and structure."}, "notes": ["The remaining notes are on the crystal's structure and ground state.", "r²SCAN can give a metal moments that are too large, or that the real one lacks, and can choose the wrong order."], "structure": {"cell": {"a": 13.437, "b": 3.665, "c": 8.693, "beta": 104.65}, "sites": [["Ca", "2a", 0, 0, 0], ["Y", "2a", 0.0582, 0, 0.6062], ["Y", "2a", 0.3312, 0, 0.6642], ["Y", "2a", 0.3876, 0, 0.2827], ["Y", "2a", 0.6687, 0, 0.3364], ["Y", "2a", 0.7249, 0, 0.9411]], "relaxed_in": "r²SCAN", "starting_structure": "a calculated one from the Alexandria database"}, "values": {"is_altermagnet": false, "largest_spin_moment_within_a_sphere_μB": 0.36}, "ground_state": {"method": "r²SCAN", "program": "dft", "energy_above_hull_meV_per_atom": 40, "magnetic_order": "antiferromagnetic"}, "notes_on_the_results": {"notes": ["In the calculated order, spins are opposed in all of the Y2–Y3 pairs at 3.58 Å and in all of the Y3–Y4 pairs at 3.59 Å. An element's sites are numbered as they come in the structure. The real crystal's pattern can be another.", "It isn't an altermagnet, since a translation takes one spin's atoms to the other's, which makes the two spins' bands the same at every k-point. None of the orders that were searched is one."]}}